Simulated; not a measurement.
{"formula": "Y2O3", "space_group": "Ia-3", "property": "the elastic constants, and the bulk, shear and Young's moduli", "method": {"name": "small strains, starting from the crystal as relaxed in PBE+D3", "program": "our DFT code", "run_in": "PBE+D3", "as_run": ["Our DFT code strained the relaxed crystal, in PBE+D3."], "in_general": "The cell is strained slightly along each independent direction, its atoms are relaxed, and the elastic constants are read from the stresses, in the ground state's own method and magnetic order. The moduli are Hill's means for a dense polycrystal at 0 K. They say how a perfect crystal gives at first, and nothing of when it yields or breaks. Our DFT code, VASP or ABINIT gives the forces and stresses, and our own scripts fit the constants to them. Outside our DFT code they also relax the atoms, and they correct VASP's stress for its cutoff."}, "notes": ["Our DFT code strained the relaxed crystal, in PBE+D3."], "structure": {"cell": {"a": 10.596}, "sites": [["Y", "8a", 0, 0, 0], ["Y", "24d", 0.2825, 0, 0.25], ["O", "48e", 0.0982, 0.1411, 0.6297]], "relaxed_in": "PBE+D3", "starting_structure": "a measured one from the Crystallography Open Database"}, "values": {"bulk_modulus_in_GPa": 143, "shear_modulus_in_GPa": 63, "Young's_modulus_in_GPa": 164}, "notes_on_the_results": {"notes": ["Elastic constants in GPa (atoms relaxed under strains of about 1%): C₁₁ = 213, C₁₂ = 109, C₄₄ = 70.8.", "A polycrystal, by Hill's mean: bulk modulus 143 GPa, shear modulus 62.8 GPa, Young's modulus 164 GPa, Poisson's ratio 0.31."]}, "run_times": {"this_calculation": ["Our DFT code, PBE+D3 relaxation in a fixed cell for the elastic constants, 3 runs (40 atoms, 32 k-points): from 6 s (2 steps) to 62 s (5 steps) on 16 vCPUs, summing to 2.0 min."]}}